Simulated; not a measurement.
{"formula": "RbPaBr5", "space_group": "C2/c", "property": "magnetic ordering temperature, exchange couplings and magnons", "method": {"name": "r²SCAN+rVV10 fit to collinear orders' energies, with a classical Monte Carlo", "program": "The DFT code and UppASD 6.0.2", "known_error": "Our tests had too few crystals with such spins to give its error."}, "notes": ["These values belong to the calculated collinear order, which may well not be the real one, and another order would have others.", "The couplings are from the energies of collinear orders, with the relaxed crystal held. 12 runs were made, in cells of up to 28 atoms. The k-meshes have 12 to 24 points.", "The Curie–Weiss temperature is much rougher than an ordering temperature, and can have the wrong sign where couplings compete.", "With the same couplings, quantum spins S would have mean-field and Curie–Weiss temperatures (S + 1)/S times as large as these classical ones.", "The remaining notes are on the crystal's structure and ground state.", "Few compounds of Pa have been made, so a missing competing phase is likelier than usual.", "A partly filled 5f shell has several states in r²SCAN, and a calculation can end in one that is up to 0.1 eV per atom above the lowest, with another gap and another ranking of the magnetic orders.", "r²SCAN puts the filled 5f levels of protactinium too high and the empty ones too low, so the real gap may be much wider than r²SCAN's, as it was by 1.5 to 2 eV in our tests of three dioxides.", "With spin–orbit coupling a gap in r²SCAN+rVV10 is usually too narrow, so it needn't be nearer the real one than the gap without.", "r²SCAN+rVV10 can choose the wrong magnetic order, or give one to a crystal that really has none."], "caution": "Some of these results are doubtful; see the notes after them.", "structure": {"cell": {"a": 12.444, "b": 7.704, "c": 11.69, "beta": 114.33}, "sites": [["Rb", "4e", 0, 0.5031, 0.25], ["Pa", "4a", 0, 0, 0], ["Br", "4e", 0, 0.0378, 0.25], ["Br", "8f", 0.1207, 0.3113, 0.04], ["Br", "8f", 0.2042, 0.1827, 0.6203]], "relaxed_in": "r²SCAN+rVV10", "starting_structure": "a calculated one from the Alexandria database"}, "values": {"neel_temperature_K": null}, "ground_state": {"method": "r²SCAN+rVV10", "program": "dft", "energy_above_hull_meV_per_atom": 59, "magnetic_order": "antiferromagnetic", "kind_of_order_is_decided_in_this_method": false}, "notes_on_the_results": {"notes": ["Because of the f moments of Pa, none of the figures below is given as a value.", "They are fitted to E = −Σ J e·e over pairs of unit vectors, so a positive J favours parallel spins. There are 5 couplings, out to 7.7 Å, which take in those of longer bonds. Of the couplings, 1 is too small to tell from none, and taken as none. The fit misses the energies by 0.01 meV per spin, where those energies span 0.59 meV per spin. The spins are Pa 1.0 μB, by the orders' net moments. Spin–orbit coupling is left out, and the functional describes the f moments of Pa badly, so what follows may be far from the truth.", "The chief couplings in meV, each with the first atom's number of such neighbours and how their spins lie: Pa–Pa −0.26 (2 at 5.84 Å, opposed), +0.02 (2 at 7.32 Å, parallel), +0.01 (4 at 7.60 Å, opposed), −0.01 (2 at 7.70 Å, parallel).", "All of one atom's couplings add up to: Pa +0.52 meV. In such a sum each counts as positive where it favours this order. In the model, parallel spins lie 0.50 meV per spin above this order, with the structure held.", "Cooled in UppASD, the model ends in a spiral or canted state, 0.02 meV per spin below this order. That gain is 6.0% of the cooled state's energy. In that state the Pa–Pa pairs at 7.32 Å that are parallel in this order have a mean cosine of +0.09, and the Pa–Pa pairs at 7.70 Å that are parallel in this order have a mean cosine of −1.00.", "In a classical Monte Carlo (UppASD) the cooled state orders at 0.47 K, against 2.1 K in mean field. That state isn't the collinear order that was calculated. In one direction its order has next to no stiffness, since its layers or chains are hardly coupled or since couplings cancel, and a lone layer or chain of such spins never quite orders. So the Monte Carlo's figure is only an estimate: the temperature at which the order spreads across the finite sample that was simulated, or across one of its layers. Whether and where the real crystal orders would depend on its anisotropy and on quantum fluctuations, which are left out. The Curie–Weiss temperature is −1.8 K for these classical spins.", "The remaining notes are on the crystal's structure and ground state.", "The crystal's relaxation moved far from the starting structure.", "The ground state's moments on protactinium are the spins alone, without the orbital moments that spin–orbit coupling brings. The real moments on protactinium, and their order, may be quite different, or they may vanish.", "The magnetic order is undecided, since the lowest states are too close to rank with confidence.", "The gap depends on the order: in r²SCAN+rVV10 and on the same k-points, another state, with a net moment of 1.0 μB per formula unit, has a gap that is 0.11 eV narrower."]}, "run_times": {"this_property": ["r²SCAN+rVV10 single point, 12 runs (spin-polarised): from 9 s (14 atoms, 24 k-points) to 57 s (28 atoms, 12 k-points) on 16 vCPUs (Intel Xeon), summing to 5.2 min.", "UppASD, classical Heisenberg Monte Carlo temperature scan with the model's ground state (2 spins and 10 couplings per cell, supercells of some thousands of spins): 48 s on 16 vCPUs (AMD EPYC).", "Together these used 96 vCPU-minutes."]}}